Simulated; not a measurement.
{"title": "HF breaking the Si–Si chain bond of (*Si)(*SiH)₂SiF, on Si(110), with one H on each top Si atom", "sort": "cleavage of a chain bond", "process": "chemical etching, by neutral molecules or atoms in a vacuum, with no ions, light or solvent", "equation": "(*Si)(*SiH)₂SiF + HF(g) → (*Si)(*SiH)SiF₂ + *SiH₂", "notation": "A star marks an atom that is bound to the rest of the solid, a dot a dangling bond, and (g) one molecule or atom in the gas.", "surface": "Si(110), with one H on each top Si atom. On the reacting Si atom, F took the place of H.", "molecules": ["HF, hydrogen fluoride"], "series": [{"series": "A molecule breaks one of a surface atom's bonds (the proton's relay: none; the surface: Si(110), with one H on each top Si atom; the site: 1; the bond: to *SiH (a chain bond); the atom's end groups: F; the atom's bonds to the solid: 3)", "what_changes": "the etchant", "here": "HF"}, {"series": "A molecule breaks one of a surface atom's bonds (the etchant: HF; the surface: Si(110), with one H on each top Si atom; the site: 1; the bond: to *SiH (a chain bond); the atom's end groups: F; the atom's bonds to the solid: 3)", "what_changes": "the proton's relay", "here": "none"}, {"series": "A molecule breaks one of a surface atom's bonds (the etchant: HF; the proton's relay: none; the surface: Si(110), with one H on each top Si atom; the site: 1; the atom's end groups: F; the atom's bonds to the solid: 3; the kind of bond: one to the solid)", "what_changes": "the bond", "here": "to *SiH (a chain bond)"}, {"series": "A molecule breaks one of a surface atom's bonds (the etchant: HF; the proton's relay: none; the surface: Si(110), with one H on each top Si atom; the site: 1; the bond: to *SiH (a chain bond); the atom's bonds to the solid: 3)", "what_changes": "the atom's end groups", "here": "F"}, {"series": "A molecule breaks one of a surface atom's bonds (the etchant: HF; the proton's relay: none; the atom's end groups: F; the atom's bonds to the solid: 3; the kind of bond: one to the solid)", "what_changes": "the surface and its site, and where an atom has unlike bonds the one that breaks", "here": "Si(110), with one H on each top Si atom; site 1; (*Si)(*SiH)₂SiF; bond to *SiH (a chain bond)"}, {"series": "A molecule breaks one of a surface atom's bonds (the etchant: HF; the proton's relay: none; the surface: Si(110), with one H on each top Si atom; the site: 1; the atom's end groups at first: F; the kind of bond: one to the solid; the earlier steps' gas: HF)", "what_changes": "the number of earlier steps on that atom, and where an atom has unlike bonds the one that breaks", "here": "0, (*Si)(*SiH)₂SiF, bond to *SiH (a chain bond)"}, {"series": "A molecule breaks one of a surface atom's bonds (the etchant: HX; the proton's relay: none; the surface: Si(110), with one H on each top Si atom; the site: 1; the bond: to *SiH (a chain bond); the atom's end groups: X; the atom's bonds to the solid: 3)", "what_changes": "the halogen X", "here": "F"}], "method": {"slab": "The slab was cut from the bulk crystal, with 5 atomic layers and an H-capped back. The lowest layer and its H are held. For this record DFT relaxed all but the 24 held atoms of the slab's 84 (Si₆₀H₂₃F), in a periodic cell of 11.53 by 10.87 Å at 90° (1.25 nm²) that is 25 Å high. The cell's sides and the held atoms' places were set beforehand, with our DFT code, another plane-wave PAW code.", "dft": "Plane-wave PAW DFT in VASP 6.6.1, with a cutoff of 500 eV, a 2×2 mesh of k-points shifted from Γ by 0.5 and 0.5 of a step, Gaussian smearing of 0.01 eV and a dipole correction. Each gas is one molecule in a box, at the same cutoff. The PAW datasets are VASP's F_GW_new, H_GW and Si, whose projectors are applied in real space on slabs. Structures were converged on r²SCAN+rVV10's own forces, to 0.03 eV/Å unless a doubt says otherwise, by our optimiser, in which a learned potential only chooses the next point. Each energy is then a single point from a fresh start, with its total moment held at a whole number. Where a closed shell on a slab had orbitals that polarise easily, or a narrow gap, a start with opposed moments was tried too, and a triplet if that won, if the gap was narrow or, in r²SCAN+rVV10, if one atom had filled and empty levels close together. A molecule with a small gap was tried at other total moments. Other methods began from r²SCAN+rVV10's moments, and on a slab kept an open shell's total. The lowest state is given, and that search can miss a lower one. The values in HSE06-D3(BJ), rev-vdW-DF2 and RPBE are such single points on r²SCAN+rVV10's structures, and not those methods' own minima or saddles. RPBE has no dispersion term, so can put a state that dispersion binds, as it does a large adsorbed molecule, far too high. Short launches in RPBE start each run, seed its spins, and print the charges of r²SCAN+rVV10's orbitals, which they then hold still. Their energies and forces, of which VASP can warn, aren't used. HSE06's exact exchange is on VASP's coarser grid (PRECFOCK = Fast), which by an estimate puts about 1% of such cases off by 0.02 to 0.05 eV, or over 10% of a small value.", "search": "Paths were searched with the potential PET-MAD (PET-MAD-S 1.6, learned from r²SCAN without spin), with D3(BJ) added. From 2 choices of reacting atoms it relaxed 98 poses with the bonds half made, tried to climb from 4 of them to saddles, and drove the bonds from 10 other starts, and found 3 paths, repeats included. 2 of the lowest paths were then tried in DFT. The record gives one that runs downhill from the gas if there is one, and otherwise the lowest, preferring those without side reactions. Each saddle has a negative curvature in DFT, and was followed down on both sides. A lower path, or another reaction altogether, may exist. Any barrier between the gas and the path's start wasn't searched for in DFT. Beside those counts, a second search from 24 new starts, with another learned potential, offered DFT one further path. The path that is given came from it. The lowest product was also sought by a second search, from new starts.", "clusters": "A value “on a cluster” is the slab's in HSE06-D3(BJ), plus the named method's less HSE06-D3(BJ)'s on H14F2Si6, which is cut from each structure around the reacting atoms, with H on its 10 cut bonds. A gas is its own cluster. Those runs are PySCF's, all-electron and scalar-relativistic (X2C), with density fitting and no counterpoise correction. The functionals are in x2c-TZVPPall with added diffuse functions, and the VV10 and rVV10 terms are evaluated on densities that were converged without them. CCSD(T) is on restricted Hartree–Fock orbitals in x2c-TZVPPall, with a frozen core, and without the empty natural orbitals that MP2 and HSE06 hardly fill. MP2 adds those orbitals and the step to x2c-QZVPPall with diffuse functions, without extrapolating. Whatever the cluster leaves out, such as most of a molecule's binding by dispersion, stays the hybrid's. As a test of the cut, the change from r²SCAN+rVV10 to HSE06-D3(BJ) in the barrier differs by 0.01 eV between cluster and slab, or 1% of that value. In six steps of deposition, ωB97M-V's values on a cluster lay a mean 0.07 eV (6%) from its values on the whole slab in our DFT code, mostly binding more, and 0.19 eV (25%) for one adsorption.", "zero_point_terms": "They are harmonic, from the vibrations of 12 atoms at and around the reacting bonds, with all the others held. DFT's are from central differences of 0.03 Å, which soften the turning of an X–H, so that a free H₂'s or HF's reads up to about 200i cm⁻¹. "}, "known_errors": ["Where 17 saddles from the same search were set against experiments, mostly for small molecules on silicon and metals, r²SCAN+rVV10's energy from the gas was off by 0.38 eV on average (70% of their mean size), and too low in 16. Against seven measured activation energies of eliminations from silanes, halodisilanes and germanes in the gas, r²SCAN+rVV10 with zero-point terms was off by 0.18 eV on average (8%), and missed our mark on the changes between like reactions (0.28 eV off, or about 100% of their mean size). On those molecules ωB97M-V (7%) and CCSD(T) (5%) met our marks. The highest step of one atom's removal didn't predict the measured activation energies of eight whole etches of Si and SiO₂, and missed our mark. Three of those, all by halogens or their atoms, had a stage for which no path to a stable product was found, and the other five were off by 0.8 eV on average (about 80%). These checks, and any counts of repeated searches, are from calculations in our DFT code, another code. The quickest 26 of 28 steps that were searched afresh in both codes had the same sort of outcome, though in one a search found only a part of the path. Their r²SCAN+rVV10 barriers and other energies differed by a mean 0.018 eV (under 2%), and by at most 0.05 eV but for two reaction energies (0.13 and 0.28 eV), whose searches probably found different products. The other 2 weren't compared.", "In a random 44 steps with a whole barrier, a harder search from another seed moved that by a mean 0.04 eV (3%), and lowered no highest saddle by over 0.05 eV, but in two it found only a barrier 0.3 or 0.5 eV (5 or 48%) higher. Of eight with a partial or stray path, it lowered one by 1.05 eV (75% of those barriers' mean). Of 11 with no barrier, it gave a saddle in one. ", "Energies are electronic ones, extrapolated to no smearing, with no zero-point, thermal or entropy terms and no spin–orbit coupling. They hold for this slab and coverage, and the slab's size wasn't varied for this case."], "reacting_bonds": {"mechanism_searched": "The reacting Si atom gains F, and the Si atom from which it parts gains H.", "site_and_mechanism": "directly", "bonds_to_form": ["Si49–F85", "Si56–H86"], "bonds_to_break": ["F85–H86", "Si49–Si56"]}, "outcome": "One saddle was found on the path.", "values": [{"quantity": "barrier", "definition": "The energy of the saddle less that of the adsorbed complex. The path itself starts 0.16 eV above the latter, and no barrier between those two was calculated.", "eV": {"r²SCAN+rVV10": 1.81, "CCSD(T) on a cluster": 2.21, "HSE06-D3(BJ)": 2.03, "rev-vdW-DF2": 1.75, "RPBE": 1.94, "ωB97M-V on a cluster": 2.07}, "agreement": "The slab's 3 methods with dispersion span 0.28 eV, or 15% of r²SCAN+rVV10's value.", "zero_point_term_to_add_eV": {"r²SCAN+rVV10": -0.14}}, {"quantity": "saddle's energy from the gas", "definition": "The energy of the saddle less that of the reactants apart. It's negative where the saddle lies below the gas's level.", "eV": {"r²SCAN+rVV10": 1.51, "CCSD(T) on a cluster": 1.97, "HSE06-D3(BJ)": 1.76, "rev-vdW-DF2": 1.48, "RPBE": 1.85, "ωB97M-V on a cluster": 1.8}, "agreement": "The slab's 3 methods with dispersion agree on the sign, and span 0.28 eV, or 19% of r²SCAN+rVV10's value. RPBE, without dispersion, has the same sign as r²SCAN+rVV10.", "zero_point_term_to_add_eV": {"r²SCAN+rVV10": -0.07}}, {"quantity": "reverse barrier", "definition": "The energy of the saddle less that of the path's end.", "eV": {"r²SCAN+rVV10": 1.93, "CCSD(T) on a cluster": 2.3, "HSE06-D3(BJ)": 1.99, "rev-vdW-DF2": 1.75, "RPBE": 1.6, "ωB97M-V on a cluster": 2.23}, "agreement": "The slab's 3 methods with dispersion span 0.24 eV, or 12% of r²SCAN+rVV10's value.", "zero_point_term_to_add_eV": {"r²SCAN+rVV10": -0.11}}, {"quantity": "adsorption energy", "definition": "The energy of the adsorbed complex less that of the reactants apart. It's negative where the gas binds, before it reacts. Only places near the reacting sites were searched.", "eV": {"r²SCAN+rVV10": -0.3, "CCSD(T) on a cluster": -0.25, "HSE06-D3(BJ)": -0.26, "rev-vdW-DF2": -0.28, "RPBE": -0.09, "ωB97M-V on a cluster": -0.27}, "agreement": "The slab's 3 methods with dispersion agree on the sign, and span 0.04 eV, or 13% of r²SCAN+rVV10's value. RPBE, without dispersion, has the same sign as r²SCAN+rVV10.", "zero_point_term_to_add_eV": {"r²SCAN+rVV10": 0.06}}, {"quantity": "reaction energy", "definition": "The energy of the path's end less that of the reactants apart. It's negative where the step releases energy. The product is the minimum in which this path ends, and may not be the lowest.", "eV": {"r²SCAN+rVV10": -0.42, "CCSD(T) on a cluster": -0.33, "HSE06-D3(BJ)": -0.23, "rev-vdW-DF2": -0.27, "RPBE": 0.25, "ωB97M-V on a cluster": -0.43}, "agreement": "The slab's 3 methods with dispersion agree on the sign, and span 0.19 eV, or 45% of r²SCAN+rVV10's value. RPBE, without dispersion, has the opposite sign to r²SCAN+rVV10.", "zero_point_term_to_add_eV": {"r²SCAN+rVV10": 0.04}}], "rate_constants": {"about": "log₁₀ of rates in s⁻¹ over one saddle at one site, by harmonic transition-state theory. Each takes its method's energies, and r²SCAN+rVV10's quantum vibrations of the atoms that the zero-point terms cover, with those under 50 cm⁻¹ raised to that. The spread is that of the methods with dispersion. It isn't the whole error, since tunnelling, other paths, anharmonic motion and the other atoms' entropy are left out. None is given where a barrier is too low for the theory, or from a molecule that the method binds by under 3kT. They haven't been checked against measurements, and aren't rates of growth or etching.", "tables": [{"of": "From the gas over the saddle. It's for a free site and an ideal gas at 1 Torr, and holds while adsorbed molecules mostly desorb again. None is given where they would mostly fill the site.", "rates": [{"celsius": 25, "log10_per_second": {"r²SCAN+rVV10": -21.1, "CCSD(T) on a cluster": -28.8, "HSE06-D3(BJ)": -25.3, "rev-vdW-DF2": -20.6, "RPBE": -26.8, "ωB97M-V on a cluster": -26.0}, "spread_in_decades": 8.2}, {"celsius": 250, "log10_per_second": {"r²SCAN+rVV10": -10.8, "CCSD(T) on a cluster": -15.1, "HSE06-D3(BJ)": -13.2, "rev-vdW-DF2": -10.4, "RPBE": -14.0, "ωB97M-V on a cluster": -13.6}, "spread_in_decades": 4.7}, {"celsius": 600, "log10_per_second": {"r²SCAN+rVV10": -5.1, "CCSD(T) on a cluster": -7.8, "HSE06-D3(BJ)": -6.6, "rev-vdW-DF2": -4.9, "RPBE": -7.1, "ωB97M-V on a cluster": -6.8}, "spread_in_decades": 2.9}]}, {"of": "From the adsorbed complex over the saddle. The molecule can desorb instead, so this doesn't rank gases by how readily they react.", "rates": [{"celsius": 25, "log10_per_second": {"r²SCAN+rVV10": -16.4, "CCSD(T) on a cluster": -23.1, "HSE06-D3(BJ)": -20.0, "rev-vdW-DF2": -15.4, "RPBE": null, "ωB97M-V on a cluster": -20.8}, "spread_in_decades": 7.7}, {"celsius": 250, "log10_per_second": {"r²SCAN+rVV10": -4.2, "CCSD(T) on a cluster": -8.1, "HSE06-D3(BJ)": -6.3, "rev-vdW-DF2": -3.7, "RPBE": null, "ωB97M-V on a cluster": -6.8}, "spread_in_decades": 4.4}, {"celsius": 600, "log10_per_second": {"r²SCAN+rVV10": 2.2, "CCSD(T) on a cluster": null, "HSE06-D3(BJ)": null, "rev-vdW-DF2": null, "RPBE": null, "ωB97M-V on a cluster": null}}]}, {"of": "Backwards from the path's end over the saddle.", "rates": [{"celsius": 25, "log10_per_second": {"r²SCAN+rVV10": -17.9, "CCSD(T) on a cluster": -24.1, "HSE06-D3(BJ)": -18.9, "rev-vdW-DF2": -14.9, "RPBE": -12.3, "ωB97M-V on a cluster": -23.0}, "spread_in_decades": 9.2}, {"celsius": 250, "log10_per_second": {"r²SCAN+rVV10": -4.5, "CCSD(T) on a cluster": -8.0, "HSE06-D3(BJ)": -5.1, "rev-vdW-DF2": -2.8, "RPBE": -1.3, "ωB97M-V on a cluster": -7.4}, "spread_in_decades": 5.2}, {"celsius": 600, "log10_per_second": {"r²SCAN+rVV10": 2.7, "CCSD(T) on a cluster": 0.6, "HSE06-D3(BJ)": 2.4, "rev-vdW-DF2": 3.8, "RPBE": 4.7, "ωB97M-V on a cluster": 1.0}, "spread_in_decades": 3.2}]}]}, "notes": ["A separate search over sites and conformers found no product of this equation alone that lies more than 0.05 eV below this path's."], "states": {"about": "All of these are r²SCAN+rVV10's, unless a key names another method. An atom's number is its place in the cell, and a bonded neighbour is any atom within about 1.3 times the sum of the covalent radii, which at a saddle can be a mere contact. Energies count from the surface before the step, with any arriving gas far away. An imaginary wavenumber is from DFT's curvature along a direction that the optimiser's model gave, so its size is roughly a lower limit. Stiff vibrations are the harmonic ones above 1300 cm⁻¹, of the atoms around the reacting bonds alone. A slab's gap and edges are those of the whole thin slab at its k-points, surface states and underside included, so they aren't the material's own. Those points omit Γ, so they can overstate even the slab's gap, and serve only to compare states. Where a molecule has no bound empty level, its LUMO is a state of its box. The dipole is the whole cell's, and is positive where its positive end is on top. Bader's charges are left out where their basins were doubtful, and on a slab with covalent bonds between like atoms, where their signs can mislead. Hirshfeld's are on another scale, and are usually several times smaller. ", "in_order": [{"state": "the surface before the step", "is": "a minimum", "lengths_Å": {"Si49–Si56": 2.35}, "stiff_vibrations_per_cm": [2146, 2148, 2153], "bonded_neighbours_Å": {"Si49": "F84 1.62, Si58 2.34, Si56 2.35, Si46 2.35", "Si56": "H79 1.49, Si53 2.34, Si49 2.35, Si38 2.35"}, "hirshfeld_charges_e": {"Si49": 0.18, "Si56": 0.06}, "gap_eV": {"r²SCAN+rVV10": 2.08, "HSE06-D3(BJ)": 2.51}, "band_edges_from_the_vacuum_eV": {"r²SCAN+rVV10": {"highest_filled": -5.45, "lowest_empty": -3.37}, "HSE06-D3(BJ)": {"highest_filled": -5.7, "lowest_empty": -3.18}}, "dipole_e_Å": -0.1}, {"state": "the arriving gas", "is": "a molecule of HF", "lengths_Å": {"F85–H86": 0.92}, "stiff_vibrations_per_cm": [4055], "bonded_neighbours_Å": {"F85": "H86 0.92", "H86": "F85 0.92"}, "hirshfeld_charges_e": {"F85": -0.22, "H86": 0.22}, "homo_lumo_gap_eV": {"r²SCAN+rVV10": 9.72, "HSE06-D3(BJ)": 10.73}}, {"state": "the adsorbed complex", "is": "a minimum off the path, the lowest that was found with the gas whole, which may lie at another site", "energy_eV": -0.3, "lengths_Å": {"F85–H86": 0.93, "H86–F84": 1.72, "F85–F84": 2.62}, "stiff_vibrations_per_cm": [2152, 2166, 2178, 3788], "bonded_neighbours_Å": {"F84": "Si49 1.65", "F85": "H86 0.93", "H86": "F85 0.93"}, "hirshfeld_charges_e": {"F84": -0.15, "F85": -0.22, "H86": 0.14}, "gap_eV": {"r²SCAN+rVV10": 2.08, "HSE06-D3(BJ)": 2.51}, "dipole_e_Å": -0.32}, {"state": "the path's start", "is": "a minimum", "energy_eV": -0.14, "lengths_Å": {"Si49–F85": 3.4, "Si56–H86": 2.73, "F85–H86": 0.93, "Si49–Si56": 2.35}}, {"state": "the saddle", "is": "a saddle", "energy_eV": 1.51, "lengths_Å": {"Si49–F85": 1.91, "Si56–H86": 1.72, "F85–H86": 1.26, "Si49–Si56": 2.67}, "angles_deg": {"H86–F85–Si49": 64, "Si56–Si49–F85": 79, "F85–H86–Si56": 173, "Si49–Si56–H86": 41}, "imaginary_wavenumber_per_cm": 927, "stiff_vibrations_per_cm": [1455, 2089, 2159, 2164], "bonded_neighbours_Å": {"Si49": "F84 1.62, F85 1.91, H86 1.78, Si58 2.34, Si46 2.45, Si56 2.67", "Si56": "H79 1.51, H86 1.72, Si53 2.33, Si38 2.34, Si49 2.67", "F85": "H86 1.26, Si49 1.91", "H86": "F85 1.26, Si56 1.72, Si49 1.78"}, "hirshfeld_charges_e": {"Si49": 0.25, "Si56": 0.08, "F85": -0.17, "H86": 0.03}, "gap_eV": {"r²SCAN+rVV10": 2.05, "HSE06-D3(BJ)": 2.49}, "dipole_e_Å": -0.21}, {"state": "the path's end", "is": "a minimum", "energy_eV": -0.42, "lengths_Å": {"Si49–F85": 1.62, "Si56–H86": 1.5, "F85–H86": 2.3, "Si49–Si56": 3.17}, "stiff_vibrations_per_cm": [2077, 2154, 2170, 2198], "bonded_neighbours_Å": {"Si49": "F85 1.62, F84 1.62, Si58 2.35, Si46 2.38", "Si56": "H79 1.49, H86 1.50, Si38 2.30, Si53 2.33", "F85": "Si49 1.62", "H86": "Si56 1.50"}, "hirshfeld_charges_e": {"Si49": 0.3, "Si56": 0.14, "F85": -0.18, "H86": -0.09}, "gap_eV": {"r²SCAN+rVV10": 2.05, "HSE06-D3(BJ)": 2.49}, "dipole_e_Å": -0.15}]}, "structures": {"about": "Positions in Å of the reacting groups and the atoms that hold them, with the vacuum along +z. The minima and saddles are r²SCAN+rVV10's. The slab is periodic in its plane, so two bonded atoms may be printed a cell apart.", "the path's start": "Si38 3.85 6.80 12.94; Si46 5.77 2.73 12.96; Si49 5.78 4.10 14.87; Si53 1.91 4.08 14.87; Si56 3.83 5.42 14.84; Si58 7.70 5.44 14.89; H79 3.78 6.33 16.04; F84 5.76 3.11 16.14; F85 5.63 5.83 17.80; H86 4.92 6.09 17.25", "the saddle": "Si38 3.88 6.80 12.92; Si46 5.72 2.82 13.04; Si49 5.93 4.04 15.15; Si53 1.89 4.02 14.84; Si56 3.70 5.48 14.85; Si58 7.77 5.46 14.89; H79 3.40 6.47 15.95; F84 6.04 2.62 15.91; F85 5.70 4.74 16.92; H86 4.87 5.14 16.06", "the path's end": "Si38 3.75 6.93 12.83; Si46 5.81 2.66 13.05; Si49 6.20 3.70 15.15; Si53 1.96 4.11 14.84; Si56 3.72 5.63 14.73; Si58 7.75 5.45 14.94; H79 3.94 6.38 15.99; F84 7.15 2.64 15.93; F85 5.02 3.69 16.26; H86 5.03 4.99 14.36"}, "run_times": ["search for the step's paths with the learned potential PET-MAD and D3(BJ) (86 atoms): 1,176 s on 16 vCPUs (AMD EPYC).", "starts for a second search with the learned potential PET-MAD and D3(BJ) (86 atoms): 269 s on 8 vCPUs (AMD EPYC).", "searches for saddles and their ends with a learned potential, and not DFT (86 atoms): 99 s on one shared H100.", "single points on a second search's paths with the learned potential PET-MAD and D3(BJ) (86 atoms): 22 s on 4 vCPUs (AMD EPYC).", "search for the lowest product with the learned potential PET-MAD and D3(BJ) (86 atoms): 248 s on 16 vCPUs (AMD EPYC).", "first guesses at the step's saddles with the learned potential PET-MAD and D3(BJ) (86 atoms): 213 s on 16 vCPUs (AMD EPYC).", "relaxations with a learned potential, and not DFT (86 atoms): 43 s on one shared H100.", "checks of the proposed structures with the learned potential PET-MAD and D3(BJ) (86 atoms): 26 s on 8 vCPUs (AMD EPYC).", "single points of a molecule or a capped cluster in HSE06-D3(BJ), ωB97M-V, r²SCAN+rVV10, in a triple-zeta basis, in PySCF, 5 runs (2 to 22 atoms): 10 to 222 s each on 8 vCPUs (AMD EPYC).", "CCSD(T) of a molecule or a capped cluster in a triple-zeta basis, with MP2 in a quadruple-zeta one, in PySCF, 4 runs (20 to 22 atoms): 316 to 894 s each on 16 vCPUs (AMD EPYC).", "CCSD(T) of a molecule or a capped cluster in a triple-zeta basis, with MP2 in a quadruple-zeta one, in PySCF (2 atoms): 10 s on 8 vCPUs (AMD EPYC)."]}